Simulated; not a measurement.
{"formula": "Sr2CoTiO6", "space_group": "Fm-3m", "property": "infrared spectrum", "method": {"name": "r²SCAN+U (U = 2.3 eV on Co and 1.4 eV on Ti), from the harmonic vibrations at Γ and the Born charges, with those charges from Berry phases, and with the electronic permittivity in HSE06", "program": "dft", "known_error": "In our tests of r²SCAN on 200 measured infrared and Raman lines of 41 crystals, half of the frequencies were within 1.6% and nine in ten within 7%, soft ones worst, but no intensity was compared with a measurement; none of those tests was on a magnet."}, "notes": ["In our tests HSE06's electronic permittivity was 5% below the measured one in MnO, and 7 to 25% below PBEsol+U's in four oxides.", "By symmetry, the optical modes are A1g + Eg + 2T2g, seen in Raman spectra alone; 4T1u, seen in infrared spectra alone; and T1g + T2u, seen in neither.", "Only a few kinds of bond are examined in naming a mode's motion, so it may also stretch others.", "The magnetic order has less symmetry than the atoms, and the modes are averaged over its domains, so any splitting that it causes is left out.", "The lines are at their harmonic, transverse frequencies. Stability away from Γ wasn't calculated. Intensities are areas, averaged over directions and for a mole of the formula as it's written. A relative one has the largest as 100, and is null where symmetry forbids the line. Only the main shares of the kinetic energy are given.", "The remaining notes are on the crystal's structure and ground state.", "In our tests on oxides, the gap in r²SCAN with a U missed measured ones by 0.5 eV on average, and was about as often too wide as too narrow.", "r²SCAN+U can choose the wrong magnetic order, or give one to a crystal that really has none."], "values": {"infrared_active_lines": 4, "strongest_line_cm-1": 238, "its_intensity_km_per_mol": 13434, "total_intensity_km_per_mol": 21438, "highest_polar_longitudinal_frequency_cm-1": 780, "lines": [{"frequency_cm-1": 82, "symmetry": "T1g", "relative_intensity": null, "raman_active": false, "kinetic_energy": "O 100%"}, {"frequency_cm-1": 155, "symmetry": "T2g", "relative_intensity": null, "raman_active": true, "kinetic_energy": "Sr 100%"}, {"frequency_cm-1": 170, "symmetry": "T1u", "relative_intensity": 18, "raman_active": false, "kinetic_energy": "Sr 52%, O 33%"}, {"frequency_cm-1": 238, "symmetry": "T1u", "relative_intensity": 100, "raman_active": false, "kinetic_energy": "Ti 62%, O 30%", "motion": "stretches Ti–O"}, {"frequency_cm-1": 301, "symmetry": "T2u", "relative_intensity": null, "raman_active": false, "kinetic_energy": "O 100%"}, {"frequency_cm-1": 421, "symmetry": "T1u", "relative_intensity": 2, "raman_active": false, "kinetic_energy": "Co 62%, Ti 20%, O 17%"}, {"frequency_cm-1": 430, "symmetry": "T2g", "relative_intensity": null, "raman_active": true, "kinetic_energy": "O 100%"}, {"frequency_cm-1": 472, "symmetry": "Eg", "relative_intensity": null, "raman_active": true, "kinetic_energy": "O 100%", "motion": "stretches Co–O and Ti–O"}, {"frequency_cm-1": 532, "symmetry": "T1u", "relative_intensity": 40, "raman_active": false, "kinetic_energy": "O 94%", "motion": "stretches Co–O"}, {"frequency_cm-1": 792, "symmetry": "A1g", "relative_intensity": null, "raman_active": true, "kinetic_energy": "O 100%", "motion": "stretches Co–O and Ti–O"}]}, "structure": {"cell": {"a": 7.657}, "sites": [["Sr", "8c", 0.25, 0.25, 0.25], ["Co", "4a", 0, 0, 0], ["Ti", "4b", 0.5, 0.5, 0.5], ["O", "24e", 0.2455, 0, 0]], "relaxed_in": "r²SCAN+U (U = 2.3 eV on Co and 1.4 eV on Ti)", "starting_structure": "a calculated one from the Alexandria database"}, "ground_state": {"method": "r²SCAN+U", "program": "dft", "energy_above_hull_meV_per_atom": 39, "magnetic_order": "antiferromagnetic"}, "notes_on_the_results": {"notes": ["The Born charges, as means over directions and each element's atoms, are 2.52 for Sr, 5.10 for Co, 8.57 for Ti and −3.12 for O. A line's dipole needn't follow from the mean Born charges, since their principal values run from −6.01 to −1.67 for O. A flat surface's strongest phonon polariton, at which the permittivity is −1, lies at 744 cm⁻¹, and most of its motion is that of lines of higher frequency than the one at 238 cm⁻¹."]}, "run_times": {"this_property": ["r²SCAN+U finite-difference Γ-point phonons with their ground state (20 atoms, 108 k-points, spin-polarised): 26 min on 16 vCPUs (Intel Xeon).", "r²SCAN+U single point with Berry-phase polarisation, 19 runs (20 atoms, 7×7×7 k-mesh, spin-polarised): 53 s to 3.4 min each on 16 vCPUs (Intel Xeon), summing to 46 min.", "HSE06 single point (20 atoms, 32 k-points, spin-polarised): 21 min on 16 vCPUs (Intel Xeon).", "HSE06 DFPT permittivity and Born charges with their ground state (20 atoms, 32 k-points, further k-points of its own for the field's response, spin-polarised): 27 min on 32 vCPUs (Intel Xeon).", "Together these used 39 vCPU-hours."]}}